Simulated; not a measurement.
{"material": "amorphous Si₅₂H₂₅C₂₃ at 2.187 g/cm³", "nominal_atomic_percent": {"C": 23.0, "H": 25.0, "Si": 52.0}, "how_its_cells_were_made": "Learned potentials (NEPs) cooled 6 melts of about 120 atoms (starting temperature 2800 to 3100 K) at 6.1 to 27 K/ps, at the stated density. Of several coolings of each, the amorphous one of lowest energy was annealed by the learned potential PET-MAD. The amorphous ones were 1 from NEP89 and 5 from the NEP fitted to PBEsol. VASP, in r²SCAN+rVV10 without spin, then relaxed each glass's atoms at 0 K. Springs hindered gas molecules from forming while it was hot. The density is an input. So fast a quench leaves far more dangling bonds than a real film has, and the composition may really crystallise or unmix.", "remarks": ["Some of these results are doubtful; see the notes after them."], "cells": 6, "density": {"method": "It's an input.", "g_per_cm3": 2.19}, "pressure": {"method": "The static pressure at that density, in r²SCAN+rVV10 by our DFT code.", "known_error": "It was within 1.5 GPa of VASP's in 19 films. It depends on the quench, and isn't a prediction of a deposited film's stress.", "gpa": -1.2}, "thermal_conductivity": {"method": "Calculated by the harmonic theory of Allen and Feldman, in r²SCAN+rVV10 without spin, by our plane-wave PAW DFT code. That relaxed each cell's atoms again at its volume, to 0.003 eV/Å, and found its force constants by perturbation theory, at 500 eV and the k-point (¼, ¼, ¼). They were interpolated to 4×4×4 wavevectors, with the long-ranged forces of the Born charges. Those forces are left out in cells 1 and 6, where the filled and empty levels at that k-point, which may be a defect's, lie within 0.5 eV, and the levels there are smeared by 0.05 eV. A mode's diffusivity sums its couplings to the others by the heat flux, and we gave that sum's delta function a Gaussian's standard deviation of 1.3 to 1.4 meV, which is four spacings of the lower half of the modes. The modes have Bose–Einstein statistics, and the structure is frozen at every temperature. Anharmonicity, the long free paths of sound waves, any electrons' heat and a film's interfaces are left out.", "known_error": "It failed its check, and can read far too low. For 17 films of silicon nitride, silicon and carbon at room temperature, it gave a median 0.7 of the measured value, and 0.4 to 1.0 for eight in ten. It told them apart no better than one constant does. Hydrogenated silicon came out at a third of the measured value, and a bulk diamond-like carbon at under a tenth. Three carbon films read 0.8 to 1.5 at room temperature, and 0.4 to 0.9 at 100 K.", "numerical_tests": "In tests on ten networks' cells, more k-points moved the value at 300 K by 1% or less, and the Born charges' forces by up to 3%. Twice the atoms raised silicon's by 11%. VASP's force constants, with our own sum, agreed within about 1% in one cell.", "cautions": ["Some of these results are doubtful; see the notes after them."], "at_300_k_w_per_m_k": 0.66, "its_standard_error_over_the_cells": 0.01, "by_cell_at_300_k_w_per_m_k": {"1": 0.633, "2": 0.639, "3": 0.653, "4": 0.691, "5": 0.686, "6": 0.662}, "thermal_diffusivity_at_300_k_mm2_per_s": 0.365, "by_temperature_w_per_m_k": {"100 K": 0.325, "150 K": 0.462, "200 K": 0.555, "250 K": 0.617, "300 K": 0.66, "400 K": 0.714, "500 K": 0.744, "600 K": 0.762}, "notes_on_the_results": {"cautions": ["In every cell, halving or doubling the Gaussian changes the value at 100 K by 11 to 16%."]}}, "minimum_thermal_conductivity": {"method": "Cahill and Pohl's formula, for comparison, with the speeds of sound from Voigt's averages of VASP's r²SCAN+rVV10 elastic constants. For those a learned potential proposed how the ions follow a strain.", "known_error": "For 17 films, the value at 300 K was a median 0.75 of the measured one, and 0.55 to 1.5 for eight in ten. It told them apart no better than one constant does.", "longitudinal_and_transverse_speeds_km_per_s": [7.63, 4.61], "at_300_k_w_per_m_k": 1.3, "at_high_temperature_w_per_m_k": 1.7}, "thermodynamics": {"method": "Our harmonic sums over the same r²SCAN+rVV10 modes of our DFT code, at constant volume.", "known_error": "They weren't checked against measurements. They leave out anharmonicity, expansion, the glass transition and the configurational entropy.", "heat_capacity_j_per_g_k": {"100 K": 0.247, "150 K": 0.427, "200 K": 0.587, "250 K": 0.72, "300 K": 0.827, "400 K": 0.98, "500 K": 1.08, "600 K": 1.15}, "vibrational_entropy_at_300_k_j_per_k_and_mole_of_atoms": 12.2, "zero_point_energy_mev_per_atom": 120.0}, "vibrations": {"method": "Our sums over the same harmonic r²SCAN+rVV10 modes and Allen–Feldman diffusivities of our DFT code, with the cells pooled. A participation ratio is 1 where all atoms share a mode's energy equally.", "known_error": "They weren't checked against measurements. In four cells of various glasses, VASP's wavenumbers agreed within about 5 cm⁻¹ (root mean square). So small a cell describes the lowest band poorly, and overstates a localised mode's participation ratio.", "columns": ["per cent of the modes", "their mean diffusivity in mm²/s", "per cent of the conductivity at 300 K", "their mean participation ratio at Γ", "per cent of the infrared intensity at Γ, by the Born charges of cells 2, 3, 4 and 5"], "by_wavenumber_per_cm": {"0 to 200": [13.3, 0.725, 43.6, 0.27, 1.1], "200 to 400": [24.8, 0.402, 39.7, 0.34, 2.7], "400 to 600": [20.5, 0.183, 11.7, 0.24, 7.6], "600 to 800": [19.5, 0.102, 3.9, 0.16, 49.7], "800 to 1000": [11.6, 0.069, 1.1, 0.1, 23.9], "1000 to 1200": [1.2, 0.003, 0.0, 0.02, 1.7], "1200 to 1400": [0.5, 0.016, 0.0, 0.04, 3.9], "1400 to 1600": [0.5, 0.006, 0.0, 0.04, 0.9], "2000 to 2200": [4.5, 0.004, 0.0, 0.01, 5.9], "2200 to 2400": [2.3, 0.006, 0.0, 0.02, 1.6], "2800 to 3000": [0.5, 0.0, 0.0, 0.02, 0.1], "3000 to 3200": [0.7, 0.001, 0.0, 0.02, 0.1]}}, "dielectric_response": {"method": "Perturbation theory in r²SCAN+rVV10 by our DFT code, on a shifted 2×2×2 mesh, with the ions' part from the harmonic modes at Γ. One soft mode can dominate that part in a cell, so these are medians over cells 2, 3, 4 and 5.", "known_error": "These weren't checked against measurements, and defect levels in a quenched cell's gap can inflate them. In 16 cells the electronic constant was a median 7% above that of a method in VASP, and the static one 11%. In cell 4, the program warned that the k-points may be too few for this response.", "electronic_dielectric_constant": 9.87, "static_dielectric_constant": 12.9, "mean_born_charges_e": {"C": -2.71, "H": -0.56, "Si": 1.46}}, "notes_on_the_results": {"remarks": ["The cells together hold free molecules, which a real film might lose: 1 CH4."]}, "run_times": ["r²SCAN+rVV10 relaxation, perturbation theory and Allen–Feldman sums in our DFT code, 2 runs (121 atoms): 815 to 831 s each on 16 vCPUs (AMD EPYC).", "r²SCAN+rVV10 relaxation, perturbation theory with a field and Allen–Feldman sums in our DFT code, 4 runs (119 to 121 atoms): 864 to 1,011 s each on 16 vCPUs (AMD EPYC)."]}